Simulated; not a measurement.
{"formula": "Sr2SeS", "space_group": "P4/mmm", "property": "Seebeck coefficient against doping and temperature", "of": {"carriers": "electrons"}, "method": {"name": "Boltzmann equation at a constant relaxation time, on HSE06's bands with spin–orbit coupling, as our own script fitted them to its levels and r²SCAN's", "program": "The DFT code and BoltzTraP2 26.3.1", "known_error": "In our only tests with gaps over 1 eV in r²SCAN, on three oxides and TiCoSb, whose gaps reach 2.2 eV, it fell short of all 14 measured coefficients, typically by a third."}, "notes": ["BoltzTraP2 interpolated the bands from 162 k-points that symmetry leaves distinct, and misses further points near the edges by about 1 meV.", "Each mass is that of one parabolic band with as many electrons and the same conductivity or Seebeck coefficient.", "The values without an axis are for grains of all orientations side by side.", "While one sign of carrier conducts, the coefficient depends on how the relaxation time changes with energy, and not on its length. The second set of values has scattering in proportion to the density of states, which in doped crystals missed measurements by more, nearly always falling short, and sometimes had the wrong sign.", "The highest power factor is sought among the dopings of 10¹⁷ to 10²¹ per cm³ that give the coefficient the carriers' own sign, and leave the Fermi level within 0.5 eV of the gap.", "Doping only moves the Fermi level in the static crystal's bands, which is crude at 10²¹ per cm³. Phonon drag and polarons are left out, and whether the crystal can be so doped or so heated isn't calculated.", "The remaining notes are on the crystal's structure and ground state.", "The gap in r²SCAN+rVV10 is typically 20 to 30% too narrow, by our tests."], "caution": "The crystal's structure or ground state is in some doubt; see the notes after the results.", "structure": {"cell": {"a": 4.337, "c": 6.133}, "sites": [["Sr", "1a", 0, 0, 0], ["Sr", "1d", 0.5, 0.5, 0.5], ["Se", "1b", 0, 0, 0.5], ["S", "1c", 0.5, 0.5, 0]], "relaxed_in": "r²SCAN+rVV10", "starting_structure": "a calculated one from the Open Quantum Materials Database"}, "values": {"net_doping_per_cm3": [1e+18, 1e+19, 1e+20, 1e+21], "seebeck_coefficient_microvolt_per_K": {"300 K": [-489, -294, -120, -30], "600 K": [-580, -382, -194, -59], "900 K": [-633, -435, -242, -86]}, "seebeck_coefficient_with_scattering_by_density_of_states_microvolt_per_K": {"300 K": [-428, -240, -87, -17], "600 K": [-529, -333, -152, -35], "900 K": [-583, -386, -196, -54]}, "seebeck_coefficient_by_axis_microvolt_per_K": {"a": {"300 K": [-485, -291, -119, -29], "600 K": [-578, -380, -192, -58], "900 K": [-631, -434, -241, -86]}, "c": {"300 K": [-498, -301, -122, -31], "600 K": [-583, -386, -196, -60], "900 K": [-635, -437, -244, -86]}}, "conductivity_over_relaxation_time_1e18_per_ohm_m_s": {"300 K": [0.07, 0.7, 7.0, 64], "600 K": [0.069, 0.69, 6.9, 64], "900 K": [0.068, 0.68, 6.7, 63]}, "conductivity_over_relaxation_time_by_axis_1e18_per_ohm_m_s": {"a": {"300 K": [0.073, 0.73, 7.1, 64], "600 K": [0.071, 0.71, 7.0, 64], "900 K": [0.069, 0.69, 6.8, 63]}, "c": {"300 K": [0.064, 0.65, 6.7, 64], "600 K": [0.066, 0.66, 6.7, 64], "900 K": [0.066, 0.66, 6.6, 63]}}, "fermi_level_above_the_conduction_band_bottom_eV": {"300 K": [-0.08, -0.01, 0.08, 0.36], "600 K": [-0.21, -0.09, 0.05, 0.36], "900 K": [-0.37, -0.19, 0.01, 0.35]}, "conductivity_mass_in_electron_masses": {"300 K": [0.4, 0.4, 0.4, 0.44], "600 K": [0.41, 0.41, 0.41, 0.44], "900 K": [0.42, 0.42, 0.42, 0.45]}, "seebeck_mass_in_electron_masses": {"300 K": [0.97, 0.97, 0.97, 0.99], "600 K": [0.97, 0.97, 0.98, 0.99], "900 K": [0.98, 0.98, 0.98, 1.0]}, "highest_power_factor_over_relaxation_time_1e10_W_per_m_K2_s": {"300 K": 10, "600 K": 28, "900 K": 51}, "doping_at_that_power_factor_per_cm3": {"300 K": 8e+19, "600 K": 2e+20, "900 K": 4e+20}, "seebeck_coefficient_at_that_power_factor_microvolt_per_K": {"300 K": -135, "600 K": -134, "900 K": -134}, "gap_of_these_bands_eV": 3.11}, "ground_state": {"method": "r²SCAN+rVV10", "program": "dft", "energy_above_hull_meV_per_atom": 14, "magnetic_order": "none"}, "notes_on_the_results": {"notes": ["The bands are r²SCAN's, corrected by a fit to HSE06's own levels at 60 k-points. Near the edges the fit misses a point that is left out of it by about 1 meV, on average.", "The bands have a gap of 3.11 eV, against a gap of 2.65 eV in r²SCAN with spin–orbit coupling.", "Within 0.3 eV of their bottom, the conduction bands have minima at Γ (one valley) and at M (one valley, shared by 2 bands, 0.01 eV higher). Valleys with a barrier of under 15 meV between them count as one.", "The remaining notes are on the crystal's structure and ground state.", "Another structure of this formula, one from the Materials Project in space group R-3m, lies 8 meV per atom below the crystal."]}, "run_times": {"this_property": ["r²SCAN single point, 2 runs (4 atoms): 5 s (72 k-points) and 8 s (360 k-points) on 4 vCPUs (AMD EPYC).", "r²SCAN single point with band energies, 2 runs (4 atoms, 72 k-points): 4 s (bands at 13 k-points) and 8 s (bands at 78 k-points) on 4 vCPUs (AMD EPYC).", "r²SCAN+SOC single point with band energies, 3 runs (4 atoms, 72 k-points): from 20 s (bands at 48 k-points) to 27 s (bands at 64 k-points) on 4 vCPUs (Intel Xeon), summing to 67 s.", "r²SCAN+SOC single point with band energies (4 atoms, 72 k-points, bands at 82 k-points): 10 s on 16 vCPUs (Intel Xeon).", "Gaussian-process model of a hybrid's correction to the bands, 3 runs: 1 to 2 s each on 4 vCPUs (AMD EPYC), summing to 4 s.", "HSE06+SOC single point with band energies, 2 runs (4 atoms, 75 k-points, light settings): 22 s (bands at 20 k-points) and 24 s (bands at 28 k-points) on 16 vCPUs.", "BoltzTraP2, band interpolation and Boltzmann transport (4 atoms, 7 bands, 162 irreducible k-points): 5 s on 4 vCPUs (AMD EPYC).", "BoltzTraP2, band interpolation and search for valleys (4 atoms, 7 bands, 162 irreducible k-points): 3 s on 4 vCPUs (AMD EPYC).", "Together these used 22 vCPU-minutes."]}}